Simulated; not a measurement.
{"material": "Ni4B3", "space_group": "C2/c (15)", "method": "Plane-wave PAW DFT in our DFT code, on a perfect, fully ordered crystal, which may really be disordered, or stable only at another pressure or temperature. The main method, r²SCAN, relaxed it at 0 K within its space group, and searched its primitive cell for a lower electronic or magnetic state. Its Fermi surface is in r²SCAN, PBEsol, LAK (the meta-GGA of Lebeda, Aschebrock and Kümmel) and HSE06, all from that structure and any moments, with no further search. Spin–orbit coupling is left out unless it's named. The interpolated bands were cut into sheets at a row of energies, for a thermal mean at 295 K, and Chambers's formula was summed over the electrons' semiclassical orbits on them, without magnetic breakdown. Except in any section on phonons, the scattering isn't calculated. Every state is assumed to have either the same mean free path λ or the same relaxation time, whose size then cancels from the weak-field Hall coefficient.", "definitions": "The Hall tensor R is that of E = (R B) × J, and is negative for electrons. Its mean is a third of its trace. The Hall density is 1/|eR|, from that mean, and counts the carriers only for a single round pocket. ρλ is the resistivity times an equal path, and its mean is that of the mean conductivity. The Hall mobility is the size of the mean R over the mean resistivity, so in an anisotropic metal it mixes directions. It's left out where the anisotropy is extreme, or puts it above the mobility for every choice of axes. The ballistic conductance is per area of the named plane. x lies along a, y in the plane of a and b, and z at right angles to both.", "tests": "Our tests, as shares of a Hall tensor's largest component (or of 0.5e-10 m³/C, if that is more), for assumed scattering: in the main method, finer meshes and sheets moved about 4,000 metals' tensors at 0 K by a median 0.3%, about one in 100 by over 10%, and the worst by 56%. Our own sum over the triangles stands in for the orbits where the usual sheets failed, where ρλ differs over tenfold between directions, or where the tensors at 0 and 295 K lie very far apart. In PBEsol, VASP with BoltzTraP2 repeated 131 cells of up to 8 atoms within a median 2.5% for equal paths and 5% for equal times, though a tenth were over about 20% off, and the worst 73%. The finer settings moved the mean transverse magnetoresistance at 100 T nm by a median 0.3% of itself and up to 20%, where it's over 0.001%. HSE06's k-mesh is twice as coarse as the others', and neither it nor the phonons' meshes were tested.", "lab_check": "Our Hall coefficients missed their lab check, which was fixed beforehand for equal paths. In 15 nonmagnetic compounds at room temperature, two of them silicides and none an aluminide, the main method's differed from the measured ones by a median 59%, with one sign wrong, and 5 of 14 elements' signs were wrong too. For equal times the compounds' differed by 57%, with no sign wrong. With the phonons' own scattering they differed by 39%, with no sign wrong, in the 14 that gave a value. Most of the measurements are of films or were read off figures, and three doubtful ones were left out. Other studies of three of our worst misses, which we looked for only afterwards, differ from those used by up to tenfold and lie nearer to ours, so these figures may overstate our errors up to twofold.", "series": ["The B–Ni system: Hall coefficients"], "doubts": ["Some of these results are doubtful; see the notes after them."], "with_the_phonons'_scattering": "Its phonons weren't calculated, so its stability is unchecked too.", "Hall_coefficient_at_295_K_for_assumed_scattering_1e-10_m3_C": {"r²SCAN": {"equal_mean_free_paths": {"xx": 2.48, "xz": -0.454, "yy": 0.559, "zx": -0.562, "zz": 0.436, "mean": 1.16}, "equal_relaxation_times": {"xx": 3.09, "xz": -0.749, "yy": -0.339, "zx": -1.2, "zz": -0.763, "mean": 0.664}}, "PBEsol": {"equal_mean_free_paths": {"xx": 2.56, "xz": -0.537, "yy": 0.411, "zx": -0.648, "zz": 0.539, "mean": 1.17}, "equal_relaxation_times": {"xx": 3.25, "xz": -0.74, "yy": -0.325, "zx": -1.19, "zz": -0.645, "mean": 0.76}}, "LAK": {"equal_mean_free_paths": {"xx": 2.34, "xz": -0.337, "yy": 0.521, "zx": -0.422, "zz": 0.372, "mean": 1.08}, "equal_relaxation_times": {"xx": 2.9, "xz": -0.603, "yy": -0.475, "zx": -1.04, "zz": -0.97, "mean": 0.486}}, "HSE06": {"equal_mean_free_paths": {"xx": 2.59, "xz": 0.164, "yy": 1.05, "zx": -0.187, "zz": -0.104, "mean": 1.18}, "equal_relaxation_times": {"xx": 2.62, "xz": -0.405, "yy": -0.52, "zx": -1.06, "zz": -0.684, "mean": 0.472}}}, "its_mean_for_equal_paths": {"sign": "All 4 methods with a value have it positive, though they share that assumption.", "range_across_methods_1e-10_m3_C": 0.1, "as_percent_of_their_mean_size": 8.7}, "from_that_mean": {"r²SCAN": {"sign": "as of holes", "Hall_density_1e22_per_cm3": 5.4, "Hall_density_per_atom": 0.45, "Hall_mobility_for_each_nm_of_path_cm2_V_s": 0.716}, "PBEsol": {"sign": "as of holes", "Hall_density_1e22_per_cm3": 5.34, "Hall_density_per_atom": 0.445, "Hall_mobility_for_each_nm_of_path_cm2_V_s": 0.724}, "LAK": {"sign": "as of holes", "Hall_density_1e22_per_cm3": 5.79, "Hall_density_per_atom": 0.483, "Hall_mobility_for_each_nm_of_path_cm2_V_s": 0.665}, "HSE06": {"sign": "as of holes", "Hall_density_1e22_per_cm3": 5.28, "Hall_density_per_atom": 0.441, "Hall_mobility_for_each_nm_of_path_cm2_V_s": 0.661}}, "by_band_in_r²SCAN_for_equal_paths": {"about": "The bands near the Fermi level, upwards in energy, but for those with next to no part. Two that a screw axis sticks together on a face of the zone count as one.", "bands": [{"percent_of_the_conductivity": 8.3, "part_of_the_mean_Hall_coefficient_1e-10_m3_C": 1.17}, {"percent_of_the_conductivity": 44.9, "part_of_the_mean_Hall_coefficient_1e-10_m3_C": 2.0}, {"percent_of_the_conductivity": 43.4, "part_of_the_mean_Hall_coefficient_1e-10_m3_C": -1.53}, {"percent_of_the_conductivity": 3.4, "part_of_the_mean_Hall_coefficient_1e-10_m3_C": -0.489}]}, "magnetoresistance": {"about": "The rise of the resistivity in a field, in % and to no finer than 0.001, for equal paths. It depends only on the field times the path. A mean is over fields and currents along x, y and z. These values have no lab check.", "transverse_mean": {"r²SCAN": {"100 T nm": 1.9, "1000 T nm": 47.0}, "PBEsol": {"100 T nm": 1.9, "1000 T nm": 46.0}, "LAK": {"100 T nm": 1.9, "1000 T nm": 47.0}, "HSE06": {"100 T nm": 2.0, "1000 T nm": 48.0}}, "longitudinal_mean": {"r²SCAN": {"100 T nm": 1.2, "1000 T nm": 24.0}, "PBEsol": {"100 T nm": 1.2, "1000 T nm": 24.0}, "LAK": {"100 T nm": 1.2, "1000 T nm": 24.0}, "HSE06": {"100 T nm": 1.2, "1000 T nm": 24.0}}, "in_r²SCAN_at_100_T_nm": {"field along x": {"current along x": 1.0, "current along y": 1.3, "current along z": 3.1}, "field along y": {"current along x": 1.8, "current along y": 1.1, "current along z": 2.6}, "field along z": {"current along x": 1.4, "current along y": 1.3, "current along z": 1.4}}}, "Fermi_surface": {"r²SCAN": {"rho_lambda_1e-16_ohm_m2": {"xx": 15.7, "xz": 0.357, "yy": 19.8, "zx": 0.357, "zz": 14.0, "mean": 16.1}, "mean_speed_1e5_m_s": 3.02, "ballistic_conductance_1e15_S_m2": {"(001)": 0.501, "(100)": 0.455, "(010)": 0.404, "(110)": 0.441, "(101)": 0.497, "(011)": 0.429, "(111)": 0.457}}, "PBEsol": {"rho_lambda_1e-16_ohm_m2": {"xx": 15.8, "xz": 0.295, "yy": 19.7, "zx": 0.295, "zz": 14.0, "mean": 16.1}, "mean_speed_1e5_m_s": 2.87, "ballistic_conductance_1e15_S_m2": {"(001)": 0.501, "(100)": 0.454, "(010)": 0.405, "(110)": 0.442, "(101)": 0.497, "(011)": 0.43, "(111)": 0.458}}, "LAK": {"rho_lambda_1e-16_ohm_m2": {"xx": 15.6, "xz": 0.319, "yy": 20.1, "zx": 0.319, "zz": 14.0, "mean": 16.2}, "mean_speed_1e5_m_s": 2.98, "ballistic_conductance_1e15_S_m2": {"(001)": 0.5, "(100)": 0.456, "(010)": 0.4, "(110)": 0.439, "(101)": 0.497, "(011)": 0.425, "(111)": 0.455}}, "HSE06": {"rho_lambda_1e-16_ohm_m2": {"xx": 17.2, "xz": 2.14, "yy": 22.7, "zx": 2.14, "zz": 15.7, "mean": 17.9}, "mean_speed_1e5_m_s": 4.42, "ballistic_conductance_1e15_S_m2": {"(001)": 0.453, "(100)": 0.406, "(010)": 0.357, "(110)": 0.392, "(101)": 0.425, "(011)": 0.382, "(111)": 0.395}}}, "at_0_K": {"Hall_coefficient_1e-10_m3_C": {"r²SCAN": {"equal_mean_free_paths": {"xx": 3.35, "xz": -0.315, "yy": 0.71, "zx": -0.464, "zz": 1.08, "mean": 1.71}, "equal_relaxation_times": {"xx": 3.73, "xz": -0.861, "yy": -0.98, "zx": -1.45, "zz": -0.552, "mean": 0.733}}}, "largest_change_of_a_component_with_finer_meshes_and_sheets_in_r²SCAN": {"equal_mean_free_paths": {"1e-10_m3_C": 0.006, "percent_of_the_largest_component": 0.2}, "equal_relaxation_times": {"1e-10_m3_C": 0.006, "percent_of_the_largest_component": 0.2}}}, "copper_calculated_likewise": {"Hall_coefficient_at_295_K_1e-10_m3_C": {"with_the_phonons'_scattering": {"r²SCAN": -0.399, "PBEsol": -0.389, "RPBE": -0.477}, "equal_mean_free_paths": {"r²SCAN": -0.357, "PBEsol": -0.358, "LAK": -0.35, "HSE06": -0.375}, "equal_relaxation_times": {"r²SCAN": -0.452, "PBEsol": -0.453, "LAK": -0.444, "HSE06": -0.472}}, "transverse_magnetoresistance_at_100_T_nm_percent": {"r²SCAN": 0.027, "PBEsol": 0.027, "LAK": 0.027, "HSE06": 0.028}}, "structure_in_r²SCAN": {"conventional_cell": {"lengths_A": [6.301, 4.8549, 7.7955], "angles_deg": [90.0, 101.69, 90.0]}, "primitive_vectors_A": [[3.1505, -2.4274, 0.0], [3.1505, 2.4274, 0.0], [-1.5796, 0.0, 7.6338]], "fractional_sites": [["Ni", 0.7977, 0.2933, 0.496], ["Ni", 0.7067, 0.2023, 0.004], ["Ni", 0.2023, 0.7067, 0.504], ["Ni", 0.2933, 0.7977, 0.996], ["Ni", 0.7781, 0.636, 0.7914], ["Ni", 0.364, 0.2219, 0.7086], ["Ni", 0.2219, 0.364, 0.2086], ["Ni", 0.636, 0.7781, 0.2914], ["B", 0.081, 0.919, 0.25], ["B", 0.919, 0.081, 0.75], ["B", 0.1593, 0.3113, 0.9399], ["B", 0.6887, 0.8407, 0.5601], ["B", 0.8407, 0.6887, 0.0601], ["B", 0.3113, 0.1593, 0.4399]]}, "notes_on_the_results": {"doubts": ["In HSE06 the program warned of a possible lower state, with a gap or unpaired spins, though true metals can get that warning too. None was searched for.", "For a field along at least one axis, the Hall coefficient's sign depends on the scattering.", "In r²SCAN its bands' parts of the mean Hall coefficient for equal paths nearly cancel, so unequal scattering could change even its sign."]}, "run_times": ["r²SCAN relaxation of the crystal, with a search for lower electronic states, in our DFT code (14 atoms): 462 s on 32 vCPUs (AMD EPYC 9755).", "r²SCAN Fermi sheets at 295 K, with their orbits in a magnetic field, in our DFT code (14 atoms): 299 s on 16 vCPUs (AMD EPYC).", "r²SCAN Fermi sheets at 0 K, with their orbits in a magnetic field, in our DFT code, 2 runs (14 atoms): 96 to 147 s each on 16 vCPUs (AMD EPYC, Intel Xeon).", "PBEsol Fermi sheets at 295 K, with their orbits in a magnetic field, in our DFT code (14 atoms): 161 s on 16 vCPUs (AMD EPYC 9R45).", "LAK Fermi sheets at 295 K, with their orbits in a magnetic field, in our DFT code (14 atoms): 275 s on 16 vCPUs (AMD EPYC).", "HSE06 Fermi sheets at 295 K, with their orbits in a magnetic field, in our DFT code (14 atoms): 382 s on 16 vCPUs (Intel Xeon)."]}